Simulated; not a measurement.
{"formula": "C6H14Cl5MoN2O2", "space_group": "P-1", "property": "Bader charges", "method": {"name": "r²SCAN+rVV10, with Bader's analysis of the density", "program": "our DFT code", "known_error": "In our tests on over 100 crystals, our DFT code's and VASP's mean charges of an element differed by 0.01 e in the median, and by about 0.3 e at most, in perchlorates, where our DFT code's match a calculation with all the electrons."}, "notes": ["Sites are numbered by element in the order of the structure's list, and are given only where an element's atoms differ by 0.05 e or more.", "A Bader charge is not an oxidation state: in a salt it's usually smaller, and in an alloy it also counts how the atoms share the space.", "Our own script averages the atoms' charges, and gives any maximum of the density on a bond between two like atoms of a non-metal or metalloid to those atoms.", "The remaining notes are on the crystal's structure and ground state.", "Without a U, the gap in r²SCAN+rVV10 of a compound with moments on an open d shell can be several times too narrow.", "r²SCAN+rVV10 can choose the wrong magnetic order, or give one to a crystal that really has none."], "caution": "The crystal's structure or ground state is in some doubt; see the notes after the results.", "structure": {"cell": {"a": 8.692, "b": 8.903, "c": 11.248, "alpha": 96.73, "beta": 102.8, "gamma": 120.18}, "sites": [["N", "2i", 0.0187, 0.3224, 0.23], ["N", "2i", 0.4298, 0.248, 0.7747], ["H", "2i", 0.126, 0.5593, 0.3683], ["H", "2i", 0.0831, 0.6315, 0.6269], ["H", "2i", 0.0988, 0.7189, 0.9636], ["H", "2i", 0.0308, 0.1437, 0.107], ["H", "2i", 0.021, 0.5046, 0.8646], ["H", "2i", 0.1347, 0.3841, 0.4257], ["H", "2i", 0.2306, 0.7016, 0.8678], ["H", "2i", 0.2662, 0.9679, 0.698], ["H", "2i", 0.2805, 0.0501, 0.8568], ["H", "2i", 0.2672, 0.1522, 0.5877], ["H", "2i", 0.2981, 0.5945, 0.0982], ["H", "2i", 0.4803, 0.6416, 0.032], ["H", "2i", 0.4752, 0.0536, 0.8282], ["H", "2i", 0.4162, 0.4791, 0.1217], ["Mo", "2i", 0.2143, 0.9514, 0.2732], ["C", "2i", 0.0518, 0.4143, 0.3576], ["C", "2i", 0.0646, 0.2035, 0.2074], ["C", "2i", 0.0889, 0.6489, 0.8733], ["C", "2i", 0.357, 0.0661, 0.7896], ["C", "2i", 0.3695, 0.2696, 0.6673], ["C", "2i", 0.432, 0.6056, 0.1119], ["O", "2i", 0.1404, 0.1596, 0.2925], ["O", "2i", 0.2608, 0.7919, 0.2465], ["Cl", "2i", 0.0698, 0.8603, 0.4299], ["Cl", "2i", 0.0956, 0.2271, 0.8836], ["Cl", "2i", 0.3393, 0.0968, 0.1183], ["Cl", "2i", 0.4408, 0.4729, 0.6428], ["Cl", "2i", 0.4996, 0.1761, 0.4336]], "relaxed_in": "r²SCAN+rVV10", "starting_structure": "a measured one from the Crystallography Open Database"}, "values": {"mean_charges_e": {"N": -1.3, "H": 0.1, "Mo": 2.29, "C": 0.58, "O": -1.03, "Cl": -0.5}, "charges_of_unlike_sites_e": {"H1": 0.08, "H2": 0.05, "H3": 0.08, "H4": 0.13, "H5": 0.07, "H6": 0.09, "H7": 0.05, "H8": 0.09, "H9": 0.09, "H10": 0.23, "H11": 0.09, "H12": 0.08, "H13": 0.11, "H14": 0.1, "C1": 0.3, "C2": 1.48, "C3": 0.31, "C4": 0.28, "C5": 0.85, "C6": 0.29, "O1": -1.26, "O2": -0.79, "Cl1": -0.58, "Cl2": -0.62, "Cl3": -0.62, "Cl4": -0.08, "Cl5": -0.57}, "mean_basin_volumes_Å3": {"N": 11.0, "H": 5.9, "Mo": 11.1, "C": 8.7, "O": 15.5, "Cl": 29.8}}, "ground_state": {"method": "r²SCAN+rVV10", "program": "our DFT code", "energy_above_hull_meV_per_atom": 184, "magnetic_order": "antiferromagnetic", "kind_of_order_is_decided_in_this_method": false}, "notes_on_the_results": {"notes": ["The remaining notes are on the crystal's structure and ground state.", "The magnetic order is undecided, since the lowest states are too close to rank with confidence.", "The gap depends on the order: in r²SCAN+rVV10 and on the same k-points, another state, with a net moment of 1.0 μB per formula unit, has a gap that is 0.07 eV narrower."]}, "run_times": {"this_property": ["Our DFT code, r²SCAN+rVV10 single point with Bader charges (60 atoms, 75 k-points, spin-polarised): 3.6 min on 16 vCPUs (AMD EPYC)."]}}